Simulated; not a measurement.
{"series": "A free film of a compound in the phase polar orthorhombic (Pca2₁) with (101) faces, 16 layers of cations thick, at its crystal's own lattice, bare", "what_changes": "the compound", "about": "These values are gathered from the members' own records, and the series may have further members that aren't given here. A pair of members is compared in the methods that have both. The methods disagree on it if two put it in opposite orders, each by more than any stated margin, and it's otherwise too close to tell if one is within that margin. Signs are counted likewise. A percentage is null where the mean size is within the margin. Agreement between methods doesn't show that they're right.", "quantities": [{"quantity": "the film's energy over the compound's usual crystal, in meV per cation", "methods_and_checks": ["Single points, in VASP unless another code is named, on r²SCAN+rVV10 structures that the learned potential PET-MAD searched, at 0 K with static nuclei. One-shot HSE06 is HSE06's energy and levels on r²SCAN+rVV10's orbitals, without self-consistency. r²SCAN+rVV10's bare surface energies, as means over Wulff shapes, against 17 measured on oxides, nearly all by calorimetry on powders: 28% off on average (our mark is 25%), and 7 are too large in size; the changes between them are 79% off (mark 50%), and 37 of 49 go the right way. This missed our marks. The measurements disagree too: monoclinic ZrO2 has 3.45 J/m² by its heat of solution (Radha et al., 2009), and 1.93 by that of adsorbing water (Drazin and Castro, 2015). r²SCAN+rVV10's shifts of the outer atoms, against 18 from diffraction on TiO2, Al2O3, MgO and ZnO: 64% off on average (our mark is 40%), and 12 are too large in size; 16 of 18 have the right sign. This missed our marks. A search with twice the effort, from another seed, found a lower form, by over 0.02 J/m², in 0 of 40 bare films that keep their phase. The largest gain was 0.00 J/m², or 0% of their mean surface energy. The records give the forms so found, but a film with no such start may have missed as much."], "members": [{"member": "HfO2", "note": "A film that we count as having left this phase is 0.55 J/m² lower in r²SCAN+rVV10. Its faces have over 11 μC/cm² of uncancelled charge. The relaxation of the film didn't fully settle, and a force of 0.02 eV/Å is left. The gap of the film is closed in r²SCAN+rVV10, so electrons may have moved between its faces or into empty states. Its k-mesh is then too coarse, so its energies and the vacuum's step are unsure, and no band edge is given. Any faces with which it leaves its phase are passed over, so its faces needn't be those that it has at other thicknesses.", "r²SCAN+rVV10": 421.9, "r²SCAN": 398.1, "PBEsol": 377.4}, {"member": "ZrO2", "note": "It has left its phase, as it was cut, and its middle fits the polar orthorhombic (Pca2₁) crystal.", "r²SCAN+rVV10": 311.0, "r²SCAN": 293.1, "PBEsol": 276.0, "LDA": 290.7, "one-shot HSE06": 287.7}, {"member": "Hf0.5Zr0.5O2", "note": "A film that we count as having left this phase is 0.43 J/m² lower in r²SCAN+rVV10. Its faces have over 11 μC/cm² of uncancelled charge. Any faces with which it leaves its phase are passed over, so its faces needn't be those that it has at other thicknesses.", "r²SCAN+rVV10": 389.1, "r²SCAN": 365.5, "PBEsol": 349.7, "LDA": 371.2, "one-shot HSE06": 353.4}], "agreement": {"margin": 3.0, "all methods": {"on_each_member's_sign": {"agree": 3, "disagree": 0}, "on_each_pair's_order": {"agree": 3, "disagree": 0}}, "r²SCAN against r²SCAN+rVV10": {"on_each_member's_sign": {"agree": 3, "disagree": 0}, "on_each_pair's_order": {"agree": 3, "disagree": 0}, "mean_difference": -21.8, "mean_absolute_difference_as_percent_of_the_mean_size": 5.8, "mean_absolute_difference_in_changes_between_members_as_percent_of_their_mean_size": 5.3}, "PBEsol against r²SCAN+rVV10": {"on_each_member's_sign": {"agree": 3, "disagree": 0}, "on_each_pair's_order": {"agree": 3, "disagree": 0}, "mean_difference": -39.6, "mean_absolute_difference_as_percent_of_the_mean_size": 10.6, "mean_absolute_difference_in_changes_between_members_as_percent_of_their_mean_size": 8.6}, "LDA against r²SCAN+rVV10": {"on_each_member's_sign": {"agree": 2, "disagree": 0}, "on_each_pair's_order": {"agree": 1, "disagree": 0}, "mean_difference": -19.1, "mean_absolute_difference_as_percent_of_the_mean_size": 5.5, "mean_absolute_difference_in_changes_between_members_as_percent_of_their_mean_size": 3.1}, "one-shot HSE06 against r²SCAN+rVV10": {"on_each_member's_sign": {"agree": 2, "disagree": 0}, "on_each_pair's_order": {"agree": 1, "disagree": 0}, "mean_difference": -29.5, "mean_absolute_difference_as_percent_of_the_mean_size": 8.4, "mean_absolute_difference_in_changes_between_members_as_percent_of_their_mean_size": 15.9}}}, {"quantity": "the film's gap, in eV", "methods_and_checks": ["Single points, in VASP unless another code is named, on r²SCAN+rVV10 structures that the learned potential PET-MAD searched, at 0 K with static nuclei. One-shot HSE06 is HSE06's energy and levels on r²SCAN+rVV10's orbitals, without self-consistency. The crystals' ionisation energies in HSE06, one-shot or self-consistent, against 9 from photoemission on oxides and GaN: 7% off on average (our mark is 10%), and 3 are too large in size; the changes between them are 71% off (mark 50%), and 24 of 27 go the right way. This missed our marks. A search with twice the effort, from another seed, found a lower form, by over 0.02 J/m², in 0 of 40 bare films that keep their phase. The largest gain was 0.00 J/m², or 0% of their mean surface energy. The records give the forms so found, but a film with no such start may have missed as much. One-shot gaps are wider than self-consistent ones by 10% in TiO2, 32% in CeO2, and within 5% of them in our other compounds that had both."], "members": [{"member": "HfO2", "note": "A film that we count as having left this phase is 0.55 J/m² lower in r²SCAN+rVV10. Its faces have over 11 μC/cm² of uncancelled charge. The relaxation of the film didn't fully settle, and a force of 0.02 eV/Å is left. The gap of the film is closed in r²SCAN+rVV10, so electrons may have moved between its faces or into empty states. Its k-mesh is then too coarse, so its energies and the vacuum's step are unsure, and no band edge is given. Any faces with which it leaves its phase are passed over, so its faces needn't be those that it has at other thicknesses."}, {"member": "ZrO2", "note": "It has left its phase, as it was cut, and its middle fits the polar orthorhombic (Pca2₁) crystal.", "r²SCAN+rVV10": 3.95, "one-shot HSE06": 5.14}, {"member": "Hf0.5Zr0.5O2", "note": "A film that we count as having left this phase is 0.43 J/m² lower in r²SCAN+rVV10. Its faces have over 11 μC/cm² of uncancelled charge. Any faces with which it leaves its phase are passed over, so its faces needn't be those that it has at other thicknesses.", "r²SCAN+rVV10": 0.78, "one-shot HSE06": 1.91}], "agreement": {"margin": 0.05, "one-shot HSE06 against r²SCAN+rVV10": {"on_each_member's_sign": {"agree": 2, "disagree": 0}, "on_each_pair's_order": {"agree": 1, "disagree": 0}, "mean_difference": 1.16, "mean_absolute_difference_as_percent_of_the_mean_size": 49.0, "mean_absolute_difference_in_changes_between_members_as_percent_of_their_mean_size": 1.9}}}, {"quantity": "the vacuum's level beside the polarisation's negative face, over that beside its positive one, in eV", "methods_and_checks": ["Single points, in VASP unless another code is named, on r²SCAN+rVV10 structures that the learned potential PET-MAD searched, at 0 K with static nuclei. One-shot HSE06 is HSE06's energy and levels on r²SCAN+rVV10's orbitals, without self-consistency. It hasn't been checked against measurements. A search with twice the effort, from another seed, found a lower form, by over 0.02 J/m², in 0 of 40 bare films that keep their phase. The largest gain was 0.00 J/m², or 0% of their mean surface energy. The records give the forms so found, but a film with no such start may have missed as much."], "members": [{"member": "HfO2", "note": "A film that we count as having left this phase is 0.55 J/m² lower in r²SCAN+rVV10. Its faces have over 11 μC/cm² of uncancelled charge. The relaxation of the film didn't fully settle, and a force of 0.02 eV/Å is left. The gap of the film is closed in r²SCAN+rVV10, so electrons may have moved between its faces or into empty states. Its k-mesh is then too coarse, so its energies and the vacuum's step are unsure, and no band edge is given. Any faces with which it leaves its phase are passed over, so its faces needn't be those that it has at other thicknesses.", "r²SCAN+rVV10": 4.52, "r²SCAN": 4.7, "PBEsol": 4.19}, {"member": "ZrO2", "note": "It has left its phase, as it was cut, and its middle fits the polar orthorhombic (Pca2₁) crystal.", "r²SCAN+rVV10": 0.01, "r²SCAN": 0.01, "PBEsol": 0.01, "LDA": 0.01}, {"member": "Hf0.5Zr0.5O2", "note": "A film that we count as having left this phase is 0.43 J/m² lower in r²SCAN+rVV10. Its faces have over 11 μC/cm² of uncancelled charge. Any faces with which it leaves its phase are passed over, so its faces needn't be those that it has at other thicknesses.", "r²SCAN+rVV10": 4.01, "r²SCAN": 4.01, "PBEsol": 3.67, "LDA": 3.67}], "agreement": {"margin": 0.05, "all methods": {"on_each_member's_sign": {"agree": 2, "disagree": 0, "too_close_to_tell": 1}, "on_each_pair's_order": {"agree": 3, "disagree": 0}}, "r²SCAN against r²SCAN+rVV10": {"on_each_member's_sign": {"agree": 2, "disagree": 0, "too_close_to_tell": 1}, "on_each_pair's_order": {"agree": 3, "disagree": 0}, "mean_difference": 0.06, "mean_absolute_difference_as_percent_of_the_mean_size": 2.1, "mean_absolute_difference_in_changes_between_members_as_percent_of_their_mean_size": 4.0}, "PBEsol against r²SCAN+rVV10": {"on_each_member's_sign": {"agree": 2, "disagree": 0, "too_close_to_tell": 1}, "on_each_pair's_order": {"agree": 3, "disagree": 0}, "mean_difference": -0.223, "mean_absolute_difference_as_percent_of_the_mean_size": 7.8, "mean_absolute_difference_in_changes_between_members_as_percent_of_their_mean_size": 7.5}, "LDA against r²SCAN+rVV10": {"on_each_member's_sign": {"agree": 1, "disagree": 0, "too_close_to_tell": 1}, "on_each_pair's_order": {"agree": 1, "disagree": 0}, "mean_difference": -0.17, "mean_absolute_difference_as_percent_of_the_mean_size": 8.5, "mean_absolute_difference_in_changes_between_members_as_percent_of_their_mean_size": 8.5}}}, {"quantity": "the polar shift in the film's middle, as a percentage of the crystal's", "methods_and_checks": ["Single points, in VASP unless another code is named, on r²SCAN+rVV10 structures that the learned potential PET-MAD searched, at 0 K with static nuclei. One-shot HSE06 is HSE06's energy and levels on r²SCAN+rVV10's orbitals, without self-consistency. It hasn't been checked against measurements. A search with twice the effort, from another seed, found a lower form, by over 0.02 J/m², in 0 of 40 bare films that keep their phase. The largest gain was 0.00 J/m², or 0% of their mean surface energy. The records give the forms so found, but a film with no such start may have missed as much."], "members": [{"member": "HfO2", "note": "A film that we count as having left this phase is 0.55 J/m² lower in r²SCAN+rVV10. Its faces have over 11 μC/cm² of uncancelled charge. The relaxation of the film didn't fully settle, and a force of 0.02 eV/Å is left. The gap of the film is closed in r²SCAN+rVV10, so electrons may have moved between its faces or into empty states. Its k-mesh is then too coarse, so its energies and the vacuum's step are unsure, and no band edge is given. Any faces with which it leaves its phase are passed over, so its faces needn't be those that it has at other thicknesses.", "r²SCAN+rVV10": 66.0}, {"member": "ZrO2", "note": "It has left its phase, as it was cut, and its middle fits the polar orthorhombic (Pca2₁) crystal."}, {"member": "Hf0.5Zr0.5O2", "note": "A film that we count as having left this phase is 0.43 J/m² lower in r²SCAN+rVV10. Its faces have over 11 μC/cm² of uncancelled charge. Any faces with which it leaves its phase are passed over, so its faces needn't be those that it has at other thicknesses.", "r²SCAN+rVV10": 57.0}]}]}